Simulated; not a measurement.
{"formula": "Ti5Si3", "space_group": "P6_3/mcm", "property": "relaxed structure and ground state", "method": {"name": "B3LYP", "program": "dft", "in_general": "The crystal is relaxed with density functional theory in a plane-wave PAW code, using B3LYP, a hybrid functional that was fitted to molecules, with a fifth of exact exchange, with spin. DFT starts from a learned potential's guess (PET-MAD or PET-OMat) where that lies near the starting structure, and from the starting structure too where the guess goes far. A few collinear magnetic orders are tried wherever a moment survives, and the relaxation keeps the starting symmetry unless such an order lowers it. All this is at 0 K, for perfectly ordered crystals, without zero-point energy, spin–orbit coupling, a Hubbard U or long-range dispersion forces. Here r²SCAN relaxes each crystal first and searches its magnetic orders. B3LYP then relaxes it again on a coarser k-mesh, and its energy is corrected to the usual mesh by the change that r²SCAN shows between the two. In HSE06, where we tested it, that leaves an error of about 2 meV per atom in an insulator, and up to 20 in a metal. Where both functionals give a crystal no moments and a gap of over 0.15 eV, and r²SCAN shows that the coarser mesh displaces its structure, that is corrected in the same way."}, "notes": ["B3LYP began from r²SCAN's result, and ran on a coarser k-mesh. Its energy is corrected to the usual mesh by the change that r²SCAN shows between the two, which in a metal leaves it uncertain by 5 to 20 meV per atom."], "values": {"volume_Å3_per_atom": 15.56, "density_g_per_cm3": 4.32, "band_gap_eV": 0.0, "magnetic_order": "none"}, "structure": {"cell": {"a": 7.47, "c": 5.151}, "sites": [["Ti", "4d", "1/3", "2/3", 0], ["Ti", "6g", 0.2518, 0, 0.25], ["Si", "6g", 0.6104, 0, 0.25]], "relaxed_in": "B3LYP", "starting_structure": "a measured one from the Crystallography Open Database", "before_relaxation": {"space_group": "P6_3/mcm", "cell": {"a": 7.465, "c": 5.162}, "sites": [["Ti", "4d", "1/3", "2/3", 0], ["Ti", "6g", 0.23, 0, 0.25], ["Si", "6g", 0.6, 0, 0.25]]}}, "measured": ["Measured at an unlisted temperature: a = 7.465 Å and c = 5.162 Å (Journal of Metals 3, 772, 1951; COD 1541130). The relaxed volume is 0.1% smaller. In the measured cell, the relaxed fractional coordinates put every atom within 0.17 Å of its measured place."], "notes_on_the_results": {"notes": ["Relaxed Ti₅Si₃: space group P6_3/mcm, 16 atoms in the primitive cell, 15.56 Å³ per atom, 4.32 g/cm³", "Neighbours: Ti1 has 8 Ti (2 at 2.58 and 6 at 3.12 Å) and 6 Si at 2.64 Å. Ti2 has 5 Si (2 at 2.56, 1 at 2.68 and 2 at 2.77 Å) and 10 Ti (4 at 3.12, 4 at 3.19 and 2 at 3.26 Å). Si has 9 Ti at 2.56 to 2.77 Å. The shortest Si–Si distance is 3.06 Å.", "Formation energy: −0.676 eV per atom, from hcp Ti (space group P6_3/mmc) and Si (space group Fd-3m).", "Magnetism: no moments. No lower state with moments came from a search in r²SCAN, or from a start with high spins in B3LYP.", "r²SCAN had relaxed the crystal to 15.33 Å³ per atom.", "Band gap (B3LYP): none, so it is a metal."]}, "run_times": {"this_calculation": ["r²SCAN single point, 12 runs (16 atoms): from 6 s (175 k-points, light settings) to 49 s (175 k-points, spin-polarised, light settings) on 4 vCPUs, summing to 3.2 min.", "r²SCAN single point, 3 runs (spin-polarised, light settings): from 6 s (16 atoms, 175 k-points) to 2.1 min (32 atoms, 126 k-points) on 16 vCPUs, summing to 3.1 min.", "r²SCAN relaxation, 2 runs (16 atoms): 7 s (200 k-points, 6 steps) and 13 s (490 k-points, 4 steps) on 16 vCPUs (AMD EPYC).", "B3LYP single point, 3 runs (16 atoms, 80 k-points): from 2.2 min to 13 min (spin-polarised) on 16 vCPUs, summing to 19 min.", "B3LYP relaxation (16 atoms, 80 k-points, 5 steps): 3.3 min on 16 vCPUs (AMD EPYC).", "Together these used 7.0 vCPU-hours."]}}